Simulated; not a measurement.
{"material": "amorphous Co₆₈Ga₂₀Zr₁₂", "nominal_atomic_percent": {"Co": 68.0, "Ga": 20.0, "Zr": 12.0}, "how_its_cells_were_made": "The learned potential PET-OMat-S 1.0 cooled 4 melts of about 100 atoms (starting temperature 1500 to 1700 K) at 12 to 13 K/ps, with its pressure corrected to DFT's, to 45% of their starting temperature, and then to 300 K in a few ps. VASP, in r²SCAN at one k-point, with collinear spin from a ferromagnetic start, then relaxed each glass's atoms and volume at 0 K. So fast a quench leaves more disorder than a real glass has, and the composition may really crystallise or unmix.", "cell": "Number 2 of 4. One cell's values scatter about the glass's.", "atoms_in_the_cell": {"Co": 68, "Ga": 20, "Zr": 12}, "structure": {"method": "A learned potential's quench, relaxed in r²SCAN by VASP.", "cubic_cell_side_angstrom": 10.897, "positions_angstrom": {"Co": [[4.67, 3.13, 2.63], [3.88, 10.45, 5.93], [7.99, 9.91, 9.54], [3.73, 9.29, 8.12], [4.29, 6.9, 8.38], [9.73, 9.56, 7.51], [4.04, 9.03, 10.49], [1.41, 4.0, 8.03], [5.95, 1.45, 5.85], [6.61, 7.09, 2.23], [6.21, 2.15, 0.79], [2.07, 2.34, 3.42], [7.49, 9.04, 7.25], [10.81, 10.6, 1.09], [10.68, 4.79, 0.7], [6.68, 3.71, 9.88], [8.08, 0.33, 0.8], [4.87, 2.08, 9.57], [4.11, 1.94, 4.53], [0.15, 8.17, 5.83], [0.84, 0.27, 3.21], [5.68, 4.83, 7.8], [8.73, 2.89, 8.6], [8.53, 2.76, 0.23], [10.77, 3.1, 9.78], [1.79, 9.36, 4.74], [1.66, 4.69, 10.34], [0.11, 7.66, 8.17], [4.47, 3.69, 0.26], [8.14, 2.7, 6.25], [10.55, 9.38, 9.75], [10.47, 5.35, 8.8], [6.77, 2.94, 4.06], [5.52, 0.03, 10.64], [0.83, 4.47, 3.19], [9.19, 6.86, 6.76], [3.14, 5.07, 6.74], [8.22, 0.6, 5.03], [10.37, 5.6, 4.67], [0.76, 5.97, 6.59], [4.33, 5.34, 1.77], [10.6, 8.95, 3.38], [7.47, 9.22, 3.15], [6.86, 7.51, 5.05], [6.74, 4.3, 1.7], [5.19, 8.44, 6.64], [7.24, 1.33, 9.69], [8.74, 4.85, 10.29], [6.38, 2.64, 7.78], [10.03, 4.24, 6.73], [8.39, 6.2, 1.07], [6.76, 6.84, 7.51], [1.95, 8.52, 9.69], [1.77, 0.96, 5.38], [2.37, 2.53, 9.81], [8.2, 2.28, 2.45], [10.54, 10.71, 5.3], [4.44, 9.81, 1.86], [9.61, 0.77, 9.83], [4.95, 6.22, 5.94], [10.67, 6.59, 2.22], [8.08, 5.02, 8.05], [0.39, 6.94, 10.59], [2.43, 3.68, 1.49], [3.16, 6.62, 10.53], [3.18, 4.59, 3.96], [3.42, 0.23, 9.4], [1.95, 6.33, 8.59]], "Ga": [[1.43, 7.07, 4.0], [4.38, 7.56, 1.42], [5.07, 3.79, 5.68], [5.96, 8.65, 9.09], [5.52, 0.15, 7.95], [1.15, 0.44, 10.05], [1.99, 6.02, 1.63], [3.25, 10.82, 3.59], [9.16, 4.48, 2.64], [8.82, 9.0, 5.23], [6.54, 9.11, 0.85], [3.73, 4.5, 9.05], [9.23, 0.07, 2.92], [8.71, 7.34, 9.3], [2.74, 7.57, 6.44], [8.2, 0.58, 7.5], [5.6, 5.47, 3.69], [6.29, 10.01, 5.27], [8.72, 7.09, 3.49], [1.45, 3.65, 5.56]], "Zr": [[9.27, 8.59, 1.05], [4.38, 8.21, 4.09], [7.76, 5.08, 5.38], [6.02, 6.11, 10.41], [6.08, 0.57, 2.89], [0.0, 1.78, 7.43], [3.37, 1.15, 1.09], [1.5, 10.03, 7.39], [10.07, 2.47, 4.41], [3.39, 2.08, 7.24], [1.76, 8.93, 1.55], [0.06, 2.2, 1.34]]}}, "density": {"method": "The volume that VASP's r²SCAN gave after the learned potential's quench.", "known_error": "Against 31 measured amorphous metals it was 3% high on average, and its root-mean-square error in a change was 9%.", "g_per_cm3": 8.34}}